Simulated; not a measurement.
{"formula": "CuAg5Ga4", "space_group": "C2/m", "property": "plasma frequency and Fermi velocity", "method": {"name": "r²SCAN", "program": "The DFT code and BoltzTraP2 26.3.1", "known_error": "In our tests on 28 metals, its plasma frequencies missed the measured ones by 13% in the median and were mostly too high, most of all in the magnets Fe and FeSn, at 1.7 and 2.6 times the measured."}, "notes": ["BoltzTraP2 interpolated the bands from 8124 irreducible k-points. The sums over the Fermi surface are at 300 K, without spin–orbit coupling. The plasma frequency is Drude's, unscreened. All electrons are taken to have one mean free path λ, which isn't calculated. Correlations that make electrons heavier are left out."], "values": {"plasma_frequency_eV": 5.7, "rms_fermi_velocity_1e5_m_per_s": 8.52, "resistivity_times_mean_free_path_1e-16_ohm_m2": 13.7, "lowest_plasma_frequency_eV": 4.48, "highest_plasma_frequency_eV": 6.67, "resistivity_times_mean_free_path_along_best_axis_1e-16_ohm_m2": 10.0, "resistivity_times_mean_free_path_along_worst_axis_1e-16_ohm_m2": 21.2}, "structure": {"cell": {"a": 14.123, "b": 2.937, "c": 8.188, "beta": 96.93}, "sites": [["Cu", "2a", 0, 0, 0], ["Ag", "2c", 0, 0, 0.5], ["Ag", "4i", 0.3111, 0, 0.4058], ["Ag", "4i", 0.3535, 0, 0.7675], ["Ga", "4i", 0.1852, 0, 0.9087], ["Ga", "4i", 0.4601, 0, 0.2262]], "relaxed_in": "r²SCAN", "starting_structure": "a calculated one from the Alexandria database"}, "ground_state": {"method": "r²SCAN", "program": "dft", "energy_above_hull_meV_per_atom": 115, "magnetic_order": "none"}, "notes_on_the_results": {"notes": ["The plasma frequency is 6.67 eV along b, 5.72 at 28° from [101] and 4.48 at 2° from [10−1], with a root mean square of 5.70. On their own k-mesh, these sums have 0.29 states per eV and atom at the Fermi level.", "The resistivity times λ is 10.0 × 10⁻¹⁶ Ω m² along b, 14.1 at 22° from [101] and 21.2 at 8° from [10−1], with a harmonic mean of 13.7."]}, "run_times": {"this_property": ["r²SCAN single point with band energies, 18 runs (10 atoms, 320 k-points): from 9 s (bands at 357 k-points) to 48 s (bands at 1,015 k-points) on 16 vCPUs, summing to 9.6 min.", "BoltzTraP2, band interpolation and Boltzmann transport, 4 runs (10 atoms, 4 bands): from 7 s (138 irreducible k-points) to 45 s (2,770 irreducible k-points) on 4 vCPUs (AMD EPYC), summing to 75 s.", "BoltzTraP2, band interpolation and Boltzmann transport (10 atoms, 4 bands, 8,124 irreducible k-points): 3.2 min on 32 vCPUs (AMD EPYC).", "Together these used 4.3 vCPU-hours."]}}